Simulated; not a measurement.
{"reaction": "MoCpMe(CO)3 + NH3 → MoMe(NH2)(CO)3 + CpH", "what": "Exchange of Cp in tricarbonyl(cyclopentadienyl)(methyl)molybdenum with NH3, in the gas", "ligands": {"Cp": "cyclopentadienyl", "Me": "methyl", "CO": "carbonyl", "NH2": "amido"}, "about": "Each species is calculated as one uncharged molecule in vacuum, in its lowest form found, whatever its form in a real solid, liquid or vapour. Molecules are chosen to fill series, and some have never been made.", "series": ["Exchange of Cp in MoCp(CO)3Z with NH3, in the gas"], "method": {"program": "The DFT code, in Gaussian basis sets, with all electrons and scalar relativity (X2C).", "structures": "Shapes, conformers and spins were searched with the learned potential OrbMol-v2. The lowest few of each spin were then relaxed in PBE0-D3(BJ), which also gave the harmonic vibrations. That used x2c-TZVPPall on C and H, and the energies' basis on other atoms.", "energies": "Single points on those structures, each with a search for lower electronic states, in x2c-TZVPPall (quadruple zeta from K on) with added diffuse functions, and with no counterpoise correction. Open shells are unrestricted, and so is a singlet where that lowers it. Each species has the spin that is lowest in ωB97M-V, which is the main method. ωB97M(2) is a double hybrid. Its second-order term can fail badly for a partly filled d shell, above all in the first row.", "CCSD(T)": "On restricted Hartree–Fock orbitals, in x2c-TZVPPall, plus MP2's change on going to x2c-QZVPPall with added diffuse functions. Hf to Hg instead have cc-pwCVTZ-PP and cc-pwCVQZ-PP, with core potentials. The valence is correlated, with any shells just under it, and the rest is frozen. It isn't extrapolated to a complete basis.", "thermal_terms": "An ideal gas at 1 bar, of rigid rotors with PBE0-D3(BJ)'s unscaled harmonic vibrations. The entropy of modes under about 100 cm⁻¹ is damped by Grimme's formula. Only one conformer counts, so entropies and free energies of floppy molecules are rough. All the methods share these terms, and the spin–orbit shift.", "charges_and_bond_orders": "Intrinsic charges and spin populations come from the DFT code's own form of intrinsic atomic orbitals, and bond orders are Wiberg–Mayer indices in similar orbitals.", "spin_orbit_coupling": "Its shift is that of self-consistent two-component PBE0, in a triple-zeta basis with spin–orbit core potentials on heavy atoms. A light degenerate radical has its first-order lowering instead, and a free F, Cl or Br atom has its hydride's shift plus that lowering (an atom's from the DFT code's built-in PBE atom)."}, "check_against_measurements": "This reaction counts as unchecked, as the check had too few cases like it. On 30 measured exchange enthalpies (nearly all the mean, per ligand, of replacing all of a centre's halides, methyls or hydrides with HF or water), ωB97M-V is off by a mean of 5 kJ/mol (11%), and passes the marks that were set beforehand.", "check_of_the_search": "Of 139 random reactions that were searched again, with 2.5 times the effort and other random starts, 0 of 263 species and 2 of 32 saddles came out over 4 kJ/mol lower. The largest fall in a barrier was 41 kJ/mol (13%). The reaction enthalpies moved by a mean of 0.1 kJ/mol (0.04%). That leaves out 1 whose repeat hadn't ended.", "products_less_reactants": {"enthalpy_at_298_K_kJ_per_mol": {"ωB97M-V": 213.0, "PBE0-D3(BJ)": 200.7, "r²SCAN-D4": 186.3, "ωB97M(2)": 234.1, "CCSD(T)": 220.1}, "agreement": "The 5 values agree on its sign. They span 48 kJ/mol, or 22% of ωB97M-V's.", "its_parts_kJ_per_mol": {"ωB97M-V electronic energy": 221.8, "spin–orbit shift": -0.1, "PBE0-D3(BJ) zero-point energy": -7.3, "heating to 298 K": -1.4}, "PBE0-D3(BJ)_entropy_at_298_K_J_per_mol_K": 47, "ωB97M-V_Gibbs_energy_at_1_bar_kJ_per_mol": {"298 K": 199, "500 K": 189, "700 K": 178}, "D3(BJ)_dispersion's_part_of_PBE0's_value_kJ_per_mol": 12.5}, "barrier": {"path": "One step, in the reactant's spin, in which one molecule of the co-reactant binds to the centre, and passes a hydrogen to the leaving ligand's donor atom. No other mechanism was searched, and one may be faster. Any complex of the two reactants isn't calculated here. Where a Lewis acid meets a base such as NH3 or H2O, the barrier from their complex can be higher by 100 kJ/mol or more.", "search": "It's the lowest found in 16 tries with the learned potential OrbMol-v2, refined in PBE0-D3(BJ). Only the potential's own saddle, which lies close by, was followed downhill to both sides.", "check_against_measurements": "This kind of step is unchecked, as the check had no such case. A check on 9 measured activation energies (of β-hydride elimination from alkyls of B, Al and Ga, and of the decay of SiH4, Si2H6 and GeH4) missed its marks, as only 5 gave a saddle in PBE0. With ωB97M-V added for such saddles, 9 of the same cases give one, and ωB97M-V is off by a mean of 10 kJ/mol (6.3%), and most on Si2H6, whose saddle lies under its products. Its changes between like molecules are 83% off, and too few are clear for a verdict.", "from_the_separate_reactants_to_the_saddle_without_tunnelling": {"enthalpy_at_298_K_kJ_per_mol": {"ωB97M-V": 224.2, "PBE0-D3(BJ)": 197.7, "r²SCAN-D4": 186.8, "ωB97M(2)": 233.9, "CCSD(T)": 226.1}, "agreement": "The 5 values agree on its sign. They span 47 kJ/mol, or 21% of ωB97M-V's.", "its_parts_kJ_per_mol": {"ωB97M-V electronic energy": 237.0, "spin–orbit shift": -0.1, "PBE0-D3(BJ) zero-point energy": -9.6, "heating to 298 K": -3.2}, "PBE0-D3(BJ)_entropy_at_298_K_J_per_mol_K": -139, "ωB97M-V_Gibbs_energy_at_1_bar_kJ_per_mol": {"298 K": 265, "500 K": 295, "700 K": 324}, "D3(BJ)_dispersion's_part_of_PBE0's_value_kJ_per_mol": -17.6}, "saddle_in_PBE0-D3(BJ)": {"imaginary_wavenumber_cm⁻¹": 891, "breaking": [{"bond": "N–H", "length_Å": 1.542, "order": 0.28}, {"bond": "Mo–C", "length_Å": 3.486, "order": 0.0}], "forming": [{"bond": "C–H", "length_Å": 1.254, "order": 0.54}, {"bond": "Mo–N", "length_Å": 2.111, "order": 0.56}], "moving_hydrogen's_intrinsic_charge_e": 0.26, "centre's_intrinsic_charge_e": 0.69, "atoms_Å": "Mo 0.000 0.000 0.000; C 0.514 2.457 2.419; C -0.761 3.058 2.040; C -0.851 3.079 0.682; C 0.404 2.614 0.133; C 1.249 2.306 1.184; H 1.011 2.677 3.357; H -1.545 3.323 2.736; H -1.705 3.396 0.099; H 0.693 2.715 -0.903; H 2.282 2.001 1.102; C -1.150 0.342 -1.850; H -1.676 -0.487 -2.313; H -0.762 1.001 -2.624; H -1.867 0.919 -1.235; C -0.765 -1.746 -0.379; O -1.198 -2.783 -0.604; C 1.254 0.343 -1.504; O 1.996 0.543 -2.351; C 1.468 -1.220 0.351; O 2.306 -1.983 0.533; N -0.671 0.029 2.001; H 0.074 1.285 2.497; H -0.610 -0.808 2.566; H -1.608 0.397 2.130"}}, "rates": {"method": "Transition-state theory for this one path, with no tunnelling or recrossing, for a free precursor molecule in 100 Pa of the co-reactant. It's capped where the step or its reverse would outrun the collisions of hard spheres 5 Å across. Where the two bind by over about 90 kJ/mol, most of the precursor can be held as their complex, and reacts more slowly than this. It's the forward rate alone, in the high-pressure limit, so a small molecule at a reactor's pressure can be far slower, and a surface far faster. The rates aren't checked against measurements, and an error of 10 kJ/mol changes one 8-fold at 300 °C. The methods share their entropies, whose error can be tenfold too, and isn't in the spread.", "200 °C": {"log10_of_the_rate_per_s": {"ωB97M-V": -22.1, "PBE0-D3(BJ)": -19.2, "r²SCAN-D4": -18.0, "ωB97M(2)": -23.2, "CCSD(T)": -22.3}, "spread_across_methods_in_powers_of_ten": 5.2, "in_ωB97M-V": {"set_by": "the saddle", "ΔH_kJ_per_mol": 225, "log10_of_the_prefactor_of_exp(−ΔH/RT)_per_s": 2.7}}, "300 °C": {"log10_of_the_rate_per_s": {"ωB97M-V": -17.7, "PBE0-D3(BJ)": -15.3, "r²SCAN-D4": -14.3, "ωB97M(2)": -18.6, "CCSD(T)": -17.9}, "spread_across_methods_in_powers_of_ten": 4.3, "in_ωB97M-V": {"set_by": "the saddle", "ΔH_kJ_per_mol": 226, "log10_of_the_prefactor_of_exp(−ΔH/RT)_per_s": 2.9}}, "400 °C": {"log10_of_the_rate_per_s": {"ωB97M-V": -14.7, "PBE0-D3(BJ)": -12.6, "r²SCAN-D4": -11.8, "ωB97M(2)": -15.4, "CCSD(T)": -14.8}, "spread_across_methods_in_powers_of_ten": 3.7, "in_ωB97M-V": {"set_by": "the saddle", "ΔH_kJ_per_mol": 227, "log10_of_the_prefactor_of_exp(−ΔH/RT)_per_s": 3.0}}}, "species": [{"species": "MoCpMe(CO)3", "name": "tricarbonyl(cyclopentadienyl)(methyl)molybdenum", "formula": "C9H8MoO3", "spin": "singlet", "spins_tried": ["singlet", "triplet", "quintet"], "starts_relaxed": {"by the learned potential": 38, "by DFT, until clearly higher": 3}, "in_PBE0-D3(BJ)": {"bonds_to_the_centre": [{"ligand": "Cp", "count": 1, "binds": "by 5 of its 5 possible donor atoms", "distances_Å": {"Mo–C": [2.318, 2.318, 2.355, 2.355, 2.376]}, "sum_of_those_bonds'_orders": 1.21, "ligand's_intrinsic_charge_e": -0.23}, {"ligand": "Me", "count": 1, "distances_Å": {"Mo–C": 2.298}, "bond_order": 0.63, "relaxed_force_constant_N_per_m": 142, "ligand's_intrinsic_charge_e": -0.2}, {"ligand": "CO", "count": 3, "distances_Å": {"Mo–C": 1.971}, "bond_order": 0.99, "relaxed_force_constant_N_per_m": 280, "ligand's_intrinsic_charge_e": -0.05}], "angles_degrees": {"C–Mo–C": [72, 78, 104, 131], "C–Mo–Cp": [111, 119, 127]}, "centre's_charge_e": {"intrinsic": 0.58, "Bader": 1.39}, "dipole_moment_D": 3.94, "highest_filled_level_eV": -6.41, "orbital_gap_eV": 5.11, "zero_point_energy_kJ_per_mol": 386.9, "entropy_at_298_K_J_per_mol_K": 474, "strongest_harmonic_infrared_bands_[cm⁻¹,km/mol]": [[518, 63], [592, 62], [830, 67], [2047, 2094], [2121, 751]], "atoms_Å": "Mo 0.000 0.000 0.000; C 0.815 1.625 1.439; C -0.541 1.373 1.788; C -1.356 1.792 0.707; C -0.506 2.301 -0.302; C 0.832 2.199 0.143; H 1.677 1.439 2.060; H -0.890 0.962 2.722; H -2.433 1.746 0.666; H -0.824 2.685 -1.258; H 1.707 2.515 -0.402; C -0.572 -0.023 -2.226; H -0.513 -0.998 -2.702; H 0.099 0.661 -2.746; H -1.595 0.344 -2.308; C -1.451 -1.312 -0.243; O -2.319 -2.043 -0.388; C 1.515 -0.756 -1.009; O 2.403 -1.158 -1.608; C 0.582 -1.460 1.192; O 0.919 -2.311 1.881"}}, {"species": "NH3", "name": "ammonia", "formula": "H3N", "smiles": "N", "spin": "singlet"}, {"species": "MoMe(NH2)(CO)3", "name": "amidotricarbonyl(methyl)molybdenum", "formula": "C4H5MoNO3", "spin": "singlet", "spins_tried": ["singlet", "triplet", "quintet"], "starts_relaxed": {"by the learned potential": 58, "by DFT, until clearly higher": 6}, "in_PBE0-D3(BJ)": {"bonds_to_the_centre": [{"ligand": "Me", "count": 1, "distances_Å": {"Mo–C": 2.138}, "bond_order": 0.74, "relaxed_force_constant_N_per_m": 169, "ligand's_intrinsic_charge_e": -0.24}, {"ligand": "NH2", "count": 1, "distances_Å": {"Mo–N": 1.987}, "bond_order": 0.85, "relaxed_force_constant_N_per_m": 310, "ligand's_intrinsic_charge_e": -0.33}, {"ligand": "CO", "count": 1, "distances_Å": {"Mo–C": 2.026}, "bond_order": 0.79, "relaxed_force_constant_N_per_m": 241, "ligand's_intrinsic_charge_e": -0.07}, {"ligand": "CO", "count": 2, "distances_Å": {"Mo–C": 1.952}, "bond_order": 1.15, "relaxed_force_constant_N_per_m": 261, "ligand's_intrinsic_charge_e": -0.05}], "angles_degrees": {"C–Mo–C": [74, 77, 98, 122], "C–Mo–N": [100, 111, 175]}, "centre's_charge_e": {"intrinsic": 0.73, "Bader": 1.6}, "dipole_moment_D": 2.98, "highest_filled_level_eV": -6.56, "orbital_gap_eV": 4.2, "zero_point_energy_kJ_per_mol": 226.5, "entropy_at_298_K_J_per_mol_K": 440, "strongest_harmonic_infrared_bands_[cm⁻¹,km/mol]": [[613, 97], [640, 45], [2031, 1547], [2058, 582], [2127, 688]], "atoms_Å": "Mo 0.000 0.000 0.000; C 0.438 -2.032 0.504; H -0.206 -2.156 1.386; H 1.479 -1.927 0.843; H 0.352 -2.906 -0.131; N 0.339 1.197 1.549; H 1.189 1.722 1.711; H -0.355 1.519 2.212; C -0.395 -1.076 -1.670; O -0.621 -1.672 -2.618; C 0.982 0.958 -1.389; O 1.609 1.482 -2.191; C -1.797 0.583 -0.492; O -2.875 0.878 -0.743"}}, {"species": "CpH", "name": "cyclopentadiene", "formula": "C5H6", "smiles": "C1=CCC=C1", "spin": "singlet"}], "run_times": ["search over shapes, conformers and spins, with the learned potential OrbMol-v2, 4 runs (4 to 21 atoms): 11 to 168 s each on 4 vCPUs (AMD EPYC, Intel Xeon).", "PBE0-D3(BJ) relaxations and vibrations, in the DFT code (21 atoms): 324 s on 16 vCPUs (AMD EPYC).", "single points in four functionals, with PBE0's charges and bond orders, in the DFT code, 2 runs (21 to 25 atoms): 127 to 267 s each on 16 vCPUs (AMD EPYC).", "PBE0-D3(BJ) relaxations and vibrations, in the DFT code, 2 runs (4 to 11 atoms): 7 to 23 s each on 4 vCPUs (AMD EPYC).", "single points in four functionals, with PBE0's charges and bond orders, in the DFT code, 2 runs (4 to 11 atoms): 15 to 40 s each on 4 vCPUs (AMD EPYC).", "PBE0-D3(BJ) relaxations and vibrations, in the DFT code (14 atoms): 841 s on 8 vCPUs (AMD EPYC).", "single points in four functionals, with PBE0's charges and bond orders, in the DFT code (14 atoms): 157 s on 8 vCPUs (AMD EPYC).", "PBE0 single points without and with spin–orbit coupling, in the DFT code, 2 runs (21 to 25 atoms): 19 to 21 s each on 8 vCPUs (AMD EPYC).", "CCSD(T) in a triple-zeta basis, and MP2 in a quadruple-zeta one, in the DFT code, 2 runs (21 to 25 atoms): 34 to 62 s each on one H200.", "PBE0 single points without and with spin–orbit coupling, in the DFT code, 3 runs (4 to 14 atoms): 3 to 14 s each on 4 vCPUs (AMD EPYC).", "CCSD(T) in a triple-zeta basis, and MP2 in a quadruple-zeta one, in the DFT code (4 atoms): 3 s on 4 vCPUs (AMD EPYC).", "CCSD(T) in a triple-zeta basis, and MP2 in a quadruple-zeta one, in the DFT code (14 atoms): 373 s on 16 vCPUs (AMD EPYC).", "CCSD(T) in a triple-zeta basis, and MP2 in a quadruple-zeta one, in the DFT code (11 atoms): 24 s on 8 vCPUs (AMD EPYC).", "search for the saddle point, with the learned potential OrbMol-v2 (25 atoms): 610 s on 4 vCPUs (AMD EPYC).", "PBE0-D3(BJ) saddle search and vibrations, in the DFT code (25 atoms): 152 s on 16 vCPUs (AMD EPYC)."]}